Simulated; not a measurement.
{"formula": "Ca3CrN3", "space_group": "Cmcm", "property": "effective masses", "method": {"name": "r²SCAN without spin–orbit coupling or phonons, as the bare bands' conductivity masses, averaged over each edge's carriers at 300 K", "program": "The DFT code and BoltzTraP2 26.3.1"}, "notes": ["A carrier's mass is the harmonic mean over directions.", "The distance to the next band is the least at one k-point, among the states within 0.1 eV of the edge.", "The moments are held in their order, which a real crystal may have lost at 300 K. Another order, even of nearly the same energy, can halve or double a heavy mass.", "Coordinates of k are in the reciprocal axes of the conventional cell.", "The remaining notes are on the crystal's structure and ground state.", "r²SCAN can choose the wrong magnetic order, or give one to a crystal that really has none."], "caution": "Some of these results are doubtful; see the notes after them.", "values": {"electron_mass_mₑ": 0.96, "electron_masses_by_direction_mₑ": {"along a": 0.54, "along c": 1.4, "along b": 1.7}, "electron_density_of_states_mass_mₑ": 1.0, "effective_density_of_conduction_states_at_300_K_per_cm3": 2.7e+19, "conduction_bottom_at": "Γ", "distance_to_the_next_conduction_band_of_its_spin_eV": 0.64, "hole_mass_mₑ": 5.1, "hole_masses_by_direction_mₑ": {"along a": 3.3, "along c": 3.9, "along b": 40}, "hole_density_of_states_mass_mₑ": 7.4, "effective_density_of_valence_states_at_300_K_per_cm3": 5.1e+20, "valence_top_at": "Γ", "distance_to_the_next_valence_band_of_its_spin_eV": 0.64}, "structure": {"cell": {"a": 8.437, "b": 10.199, "c": 5.018}, "sites": [["Ca", "4c", 0, 0.1078, 0.25], ["Ca", "8g", 0.2157, 0.3828, 0.25], ["Cr", "4c", 0, 0.6951, 0.25], ["N", "4c", 0, 0.875, 0.25], ["N", "8g", 0.1914, 0.628, 0.25]], "relaxed_in": "r²SCAN", "starting_structure": "a measured one from the Crystallography Open Database"}, "ground_state": {"method": "r²SCAN", "program": "dft", "energy_above_hull_meV_per_atom": 0, "magnetic_order": "antiferromagnetic"}, "notes_on_the_results": {"notes": ["HSE06 puts the conduction bottom at zone-boundary point k = (0, 0, 0.5), so the electrons' masses may differ from these.", "The gap of these bands, 0.45 eV, is well under HSE06's, 1.64, but HSE06 can overstate the gaps of such compounds, so either may be the nearer.", "The real crystal may be a metal, without these band edges.", "The remaining notes are on the crystal's structure and ground state.", "An estimate puts this formula's other structure higher. It rests on a stored DFT result in the DFT code's r²SCAN+rVV10, shifted by a fit to the scale of the DFT code's r²SCAN. Only the shift depends on a structure that a learned potential relaxed.", "Without a U, the gap in r²SCAN of a compound with moments on an open d shell can be several times too narrow."], "on_the_method": {"known_error": "We have no test on magnets or on bands as narrow as its holes', whose masses depend strongly on the functional, and whose real carriers often hop as small polarons."}}, "run_times": {"this_property": ["r²SCAN single point with band energies, 5 runs (14 atoms, 192 k-points, spin-polarised): from 56 s (bands at 54 k-points) to 2.4 min (bands at 320 k-points) on 16 vCPUs, summing to 7.8 min.", "BoltzTraP2, band interpolation and Boltzmann transport (14 atoms, 8 bands, 326 irreducible k-points): 4 s on 4 vCPUs (AMD EPYC).", "Together these used 2.1 vCPU-hours."]}}